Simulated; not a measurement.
{"formula": "AgFeO2", "space_group": "C2/c", "property": "band gap", "method": {"name": "HSE06, without phonons or spin–orbit coupling", "program": "dft", "known_error": "In our tests on 44 magnetic insulators of 3d metals, HSE06 missed the measured gap, mostly an edge of absorption, by 0.7 eV on average, and was usually too wide."}, "notes": ["Whether the gap is direct is judged in the zone of the magnetic cell, which is twice as large as the crystal's primitive cell and folds its bands.", "The remaining notes are on the crystal's structure and ground state.", "A non-collinear magnetic order, of which none was calculated, may be lower.", "r²SCAN+U can choose the wrong magnetic order, or give one to a crystal that really has none."], "values": {"band_gap_eV": 2.16, "gap_type": "indirect", "least_direct_gap_eV": 2.34, "sizes_of_the_largest_moments_within_atomic_spheres_μB": {"Fe": 4.04, "O": 0.28}}, "measured": ["Measured on FeAgO2 (3-layer polytype, R-3m): optical gap 1.82 eV (powder, diffuse reflectance)."], "structure": {"cell": {"a": 12.737, "b": 3, "c": 5.426, "beta": 108.12}, "sites": [["Ag", "4a", 0, 0, 0], ["Fe", "4c", 0.25, 0.25, 0], ["O", "8f", 0.1654, 0.2414, 0.6073]], "relaxed_in": "r²SCAN+U (U = 2.5 eV on Fe)", "starting_structure": "a calculated one from the Alexandria database"}, "ground_state": {"method": "r²SCAN+U", "program": "dft", "energy_above_hull_meV_per_atom": 54, "band_gap_eV": 1.32, "magnetic_order": "antiferromagnetic"}, "notes_on_the_results": {"notes": ["The remaining notes are on the crystal's structure and ground state.", "The crystal lies 54 meV per atom above another structure of this formula, a measured one (COD 4331398) in space group R-3m."]}, "run_times": {"this_property": ["HSE06 single point with band energies (16 atoms, 48 k-points, bands at 6 k-points, spin-polarised): 63 s on 16 vCPUs (AMD EPYC)."]}}